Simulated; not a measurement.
{"formula": "Cu3B7O13Br", "space_group": "F-43c", "property": "phonon spectrum", "method": {"name": "harmonic phonons by finite displacements in r²SCAN", "program": "The DFT code for the forces and phonopy 4.13 for the interpolation, with our own scripts for the force constants and sums", "known_error": "In our tests of r²SCAN on magnetic insulators, mostly with a U, the highest optical frequency at Γ, without any longitudinal shift, was typically 1% from the measured one and at worst 35% (17 crystals), and the entropy, which lacks the spins' part, up to 22% too low (4)."}, "notes": ["The force constants are from frozen waves at 4 distinct wavevectors, on a superlattice that is at least 16 Å across.", "Its magnetic state has less symmetry than its space group, as has any distortion that comes with it, which can split modes, and where it makes two kinds of one named point, the softer is listed.", "The LO–TO splitting is from Born charges and ε∞ found by perturbation theory with PBEsol+U, on the crystal as relaxed in PBEsol+U, with a U of 7 eV on Cu, so the longitudinal modes and the highest frequency are less sure than the rest.", "The sums over the modes are given whether or not the crystal survives to each temperature, and leave out anharmonicity, thermal expansion and the spins' part.", "An instability between the calculated wavevectors could be missed, as could a weak one to a uniform strain.", "The Debye temperature is that of a Debye spectrum with the same mean frequency, and can lie far from the usual one, which rests on the sound waves.", "The dispersion's lines are in the reciprocal axes of the conventional cell, and run from Γ up to the wave that doubles the primitive cell. A point with * is interpolated, which is least sure for the lowest branches, and can make a real mode imaginary. At ζ = 0 the longitudinal modes have their shift for that direction. The moments make some equivalent directions unlike. Each line is only one of those, and its indices don't say which. Only the lowest and the highest modes are listed, and … stands for the rest.", "The remaining notes are on the crystal's structure and ground state.", "r²SCAN can choose the wrong magnetic order, or give one to a crystal that really has none."], "caution": "The crystal's structure or ground state is in some doubt; see the notes after the results.", "values": {"has_imaginary_modes": false, "highest_frequency_cm-1": 1277, "optical_frequencies_at_gamma_cm-1": [26, 26, 26, 76, 76, 92, 92, 92, 118, 118, 118, 148, 184, 184, 184, 197, 197, 197, 199, 199, 199, 221, 221, 221, 240, 240, 240, 247, 247, 271, 271, 271, 296, 296, 296, 335, 335, 335, 353, 353, 353, 380, 381, 381, 381, 400, 400, 400, 404, 415, 415, 447, 447, 447, 463, 463, 478, 478, 478, 494, 494, 494, 514, 514, 514, 558, 558, 558, 577, 577, 577, 595, 602, 602, 602, 613, 613, 613, 619, 619, 639, 680, 680, 680, 680, 680, 680, 722, 743, 743, 804, 804, 804, 819, 819, 819, 876, 876, 886, 886, 886, 887, 926, 965, 965, 965, 967, 967, 967, 974, 974, 975, 979, 979, 979, 1001, 1001, 1052, 1055, 1055, 1055, 1056, 1056, 1056, 1106, 1106, 1106, 1157, 1157, 1157, 1163, 1163, 1167, 1176, 1176, 1176, 1234, 1234, 1249, 1249, 1249], "frequencies_at_zone_boundary_cm-1": {"X": [26, 26, 43, 67, 92, 92, 97, 98, 99, 99, 104, 116, 122, 122, 151, 151, 158, 158, 199, 208, 208, 212, 220, 223, 230, 234, 244, 244, 264, 269, 269, 278, 283, 283, 290, 298, 300, 305, 305, 320, 320, 323, 329, 336, 336, 360, 368, 373, 373, 398, 398, 411, 411, 425, 434, 449, 449, 457, 457, 476, 479, 496, 496, 510, 511, 517, 519, 519, 542, 543, 543, 552, 554, 565, 565, 573, 609, 609, 623, 624, 626, 641, 641, 642, 647, 663, 663, 725, 725, 732, 761, 764, 768, 778, 783, 783, 828, 828, 852, 863, 866, 868, 868, 877, 882, 936, 950, 950, 956, 967, 973, 973, 977, 977, 978, 979, 986, 986, 986, 1010, 1036, 1041, 1041, 1075, 1075, 1092, 1109, 1125, 1129, 1129, 1141, 1142, 1142, 1157, 1176, 1189, 1189, 1195, 1195, 1213, 1237, 1238, 1238, 1277], "L": [51, 51, 52, 52, 88, 88, 91, 91, 91, 91, 114, 114, 143, 143, 143, 143, 190, 190, 190, 190, 195, 195, 201, 201, 243, 243, 243, 243, 246, 246, 273, 273, 284, 284, 284, 284, 310, 310, 310, 310, 334, 334, 345, 345, 345, 345, 350, 350, 406, 406, 406, 406, 420, 420, 455, 455, 464, 464, 464, 464, 488, 488, 489, 489, 515, 515, 522, 522, 522, 522, 573, 573, 573, 573, 573, 573, 602, 602, 619, 619, 619, 619, 639, 639, 666, 666, 701, 701, 701, 701, 771, 771, 778, 778, 778, 778, 841, 841, 841, 841, 847, 847, 907, 907, 919, 919, 919, 919, 973, 973, 973, 973, 974, 974, 989, 989, 990, 990, 997, 997, 1044, 1044, 1058, 1058, 1058, 1058, 1135, 1135, 1135, 1135, 1135, 1135, 1138, 1138, 1179, 1179, 1179, 1179, 1234, 1234, 1234, 1234, 1248, 1248]}, "dispersion_cm-1": {"(ζ, 0, 0)": {"ζ = 0": [0, 0, 0, 26, 26, 53, 76, 76, 92, 92, 92, 118, 118, 118, 148, 184, 184, 184, 197, 197, 197, 199, 199, 200, 221, 221, 223, "…", 1167, 1177, 1177, 1234, 1234, 1247, 1249, 1249, 1249], "ζ = 1/2*": [27, 28, 61, 65, 65, 70, 78, 92, 92, 92, 98, 117, 117, 135, 157, 167, 167, 179, 179, 200, "…", 1209, 1224, 1244, 1244, 1245, 1268], "ζ = 1": [26, 26, 43, 67, 92, 92, 97, 98, 99, 99, 104, 116, 122, 122, 151, 151, 158, 158, 199, 208, 208, "…", 1195, 1195, 1213, 1237, 1238, 1238, 1277]}, "(ζ, ζ, 0)": {"ζ = 0": [0, 0, 0, 26, 26, 53, 76, 76, 92, 92, 92, 118, 118, 118, 148, 184, 184, 184, 197, 197, 197, 199, 199, 200, 221, 221, 223, "…", 1167, 1177, 1177, 1234, 1234, 1247, 1249, 1249, 1249], "ζ = 1/2*": [34, 50, 54, 60, 82, 84, 87, 92, 93, 98, 103, 123, 123, 140, 154, "…", 1233, 1234, 1234, 1255, 1255], "ζ = 1": [26, 26, 43, 67, 92, 92, 97, 98, 99, 99, 104, 116, 122, 122, 151, 151, 158, 158, 199, 208, 208, "…", 1195, 1195, 1213, 1237, 1238, 1238, 1277]}, "(ζ, ζ, ζ)": {"ζ = 0": [0, 0, 0, 26, 26, 53, 76, 76, 92, 92, 92, 118, 118, 118, 148, 184, 184, 184, 197, 197, 197, 199, 199, 200, 221, 221, 223, "…", 1167, 1177, 1177, 1234, 1234, 1247, 1249, 1249, 1249], "ζ = 1/4*": [35, 35, 55, 55, 66, 72, 72, 89, 92, 94, 94, 122, 122, 134, 137, 170, 170, 188, 188, 189, 201, "…", 1181, 1181, 1231, 1231, 1244, 1244, 1248, 1249], "ζ = 1/2": [51, 51, 52, 52, 88, 88, 91, 91, 91, 91, 114, 114, 143, 143, 143, 143, 190, 190, 190, 190, 195, 195, 201, 201, 243, 243, 243, 243, 246, 246, 273, 273, 284, 284, 284, 284, 310, 310, 310, 310, 334, 334, "…", 1135, 1135, 1138, 1138, 1179, 1179, 1179, 1179, 1234, 1234, 1234, 1234, 1248, 1248]}}, "density_of_states": {"bin_width_cm-1": 100, "percent_of_modes": [7, 7, 11, 10, 10, 9, 8, 6, 6, 11, 5, 8, 4]}, "mean_frequency_cm-1": 608, "mean_frequency_by_element_cm-1": {"Cu": 181, "B": 849, "O": 617, "Br": 92}, "debye_temperature_of_the_mean_frequency_K": 1167, "widest_gap_cm-1": 15, "branch_groups": [{"branches": 96, "range_cm-1": [0, 804], "kinetic_energy_percent": {"O": 59, "Cu": 19, "B": 16}}, {"branches": 24, "range_cm-1": [819, 1030], "kinetic_energy_percent": {"O": 60, "B": 40}}, {"branches": 24, "range_cm-1": [1036, 1277], "kinetic_energy_percent": {"B": 70, "O": 30}}], "zero_point_energy_meV_per_atom": 113.1, "vibrational_free_energy_meV_per_atom": {"50 K": 113, "100 K": 112, "200 K": 106, "298 K": 96, "600 K": 37, "1000 K": -89}, "vibrational_entropy_J_per_K_mol_atoms": {"50 K": 1.0, "100 K": 3.1, "200 K": 7.8, "298 K": 12.4, "600 K": 24.4, "1000 K": 35.6}, "isochoric_heat_capacity_J_per_K_mol_atoms": {"50 K": 1.8, "100 K": 4.5, "200 K": 9.6, "298 K": 13.6, "600 K": 20.3, "1000 K": 23.0}, "isochoric_specific_heat_at_298_K_J_per_g_K": 0.589, "mean_on_site_force_constant_N_per_m": {"Cu": 171, "B": 529, "O": 433, "Br": 45}, "rms_displacement_along_one_axis_at_298_K_Å": {"Cu": 0.12, "B": 0.065, "O": 0.063, "Br": 0.124}, "rms_displacement_along_one_axis_at_0_K_Å": {"Cu": 0.048, "B": 0.05, "O": 0.048, "Br": 0.051}}, "structure": {"cell": {"a": 11.952}, "sites": [["Cu", "24c", 0, 0.25, 0.25], ["B", "24d", 0.25, 0, 0], ["B", "32e", 0.081, 0.081, 0.081], ["O", "8a", 0, 0, 0], ["O", "96h", 0.0172, 0.0991, 0.1803], ["Br", "8b", 0.25, 0.25, 0.25]], "relaxed_in": "r²SCAN", "starting_structure": "a measured one from the Crystallography Open Database"}, "ground_state": {"method": "r²SCAN", "program": "dft", "energy_above_hull_meV_per_atom": 0, "magnetic_order": "antiferromagnetic"}, "notes_on_the_results": {"notes": ["The optical frequencies at Γ are without the shift of the longitudinal modes, which takes none above the highest.", "The zone's boundary is listed only where a wave doubles the cell. The softest mode there has 76% of its kinetic energy on Cu and 22% on Br, and moves the atoms mostly across the wavevector. Cu moves furthest.", "The forces are those of its calculated antiferromagnetic order at 0 K.", "The remaining notes are on the crystal's structure and ground state.", "Without a U, the gap in r²SCAN of a compound with moments on an open d shell can be several times too narrow."]}, "run_times": {"this_property": ["r²SCAN single point, 219 runs (spin-polarised): from 63 s (48 atoms, 128 k-points) to 5.5 min (96 atoms, 64 k-points) on 16 vCPUs (AMD EPYC), summing to 11 h.", "PBEsol+U single point, 2 runs (48 atoms, 3×3×3 k-mesh, spin-polarised): 36 to 42 s each on 4 vCPUs (AMD EPYC).", "PBEsol+U search for the lowest filling of the orbitals (48 atoms, 2×2×2 k-mesh, spin-polarised, light settings): 52 s on 16 vCPUs (AMD EPYC).", "PBEsol+U relaxation, 2 runs (48 atoms, spin-polarised): 28 s (3×3×3 k-mesh, 6 steps) and 54 s (5×5×5 k-mesh, 2 steps) on 16 vCPUs (AMD EPYC).", "PBEsol+U single point with band energies, 2 runs (48 atoms, 5×5×5 k-mesh, spin-polarised): 57 s (bands at 25 k-points) and 75 s (bands at 43 k-points) on 16 vCPUs (AMD EPYC).", "PBEsol+U DFPT permittivity and Born charges with their ground state (48 atoms, 4×4×4 k-mesh, further k-points of its own for the field's response, spin-polarised): 2.1 min on 16 vCPUs (AMD EPYC).", "phonopy, phonon spectrum and thermal properties from given force constants (48 atoms): 20 s on 4 vCPUs (AMD EPYC).", "phonopy, phonon density of states from given force constants (48 atoms): 7 s on 4 vCPUs (AMD EPYC).", "phonopy, phonon dispersion from given force constants (48 atoms): 3 s on 4 vCPUs (AMD EPYC).", "Together these used 183 vCPU-hours."]}}